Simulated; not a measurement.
{"fragment": "SiH3SiH2", "formula": "Si2H5", "face": "δ-Ni₂Si(100)", "about": "Part of a network of reactions for the thermal atomic layer deposition of Ni2Si on itself. The slab was cut from the crystal at rev-vdW-DF2's lattice (a = 5.016, b = 3.715, c = 7.040 Å), and is 6.9 Å thick, with its lowest 44% of atoms held and Ni outermost. In rev-vdW-DF2 it had the lowest surface energy, by only 1 to 3%, of 57 endings of 9 low-index faces that aren't polar, each in its smallest cell, at chemical potentials midway between those of the film's equilibria with its two neighbouring solids. In rev-vdW-DF2's tests of this slab with Cl, CO and an adatom, a finer k-mesh than the energies' moved an energy of adsorption by up to 0.007 eV (0.5%), a wider cell (where the site was the same) by 0.009 eV (0.7%), and more held layers by 0.07 eV (5.0%), where the percentages are of those energies' mean size. The film is taken to be this form of the crystal, though it may grow in another, or be amorphous.", "method": "Plane-wave PAW DFT. rev-vdW-DF2 made the structures and vibrations, from starts that learned potentials proposed, and r²SCAN+rVV10, optB88-vdW and RPBE are single points on those structures. optB88-vdW is close kin to rev-vdW-DF2, so their agreement shows little, and RPBE has no dispersion, so it binds large fragments too weakly. A star marks what is adsorbed. Each fragment is alone in its cell on a clean face, where a film that grows is crowded and rough. Energies are electronic, with no zero-point energy unless they say so. The slab is Ni48Si24, with its lowest 32 atoms held, in a cell of 1.05 nm² by 22.5 Å, with a dipole correction. Its k-mesh is 2×2 shifted for structures and 3×3 for energies, which are extrapolated from a Gaussian smearing of 0.2 eV. Each energy had a search for lower electronic states. rev-vdW-DF2's also tested for a magnet, and the other methods have spin only where it found one. Free molecules and solids were relaxed in rev-vdW-DF2 too, in cells and meshes of their own, and each method has one cutoff for them and the slab. Atoms count as bonded within 1.22 times the sum of their covalent radii plus 0.1 Å, and hollows of different stacking aren't told apart. Wavenumbers are with the slab held still, so by the reduced mass the stretch of a bond to one of its atoms is too low, by up to about half where that atom is much the lighter.", "search": "The learned potential PET-MAD relaxed 40 starts, which were made by docking it at random sites. It then tried 16 changes to the lowest. Another learned potential relaxed 96 more starts. DFT relaxed 3 of the proposed structures.", "known_errors": ["Against 9 binding energies of H, O and small molecules on Ru, Rh and Ir, derived from measurements, the mean absolute error was 0.33 eV (29% of the mean size) in rev-vdW-DF2, 0.49 (43%) in r²SCAN+rVV10, 0.33 (29%) in optB88-vdW and 0.29 (25%) in RPBE. In rev-vdW-DF2, all of them were too strong. RPBE's error is mostly that of NH₃ and two alkanes, which it binds too weakly or not at all. In rev-vdW-DF2, 7 differences between them of over 0.2 eV (0.61 on average) were 25% off, and 100% had the right sign. So rev-vdW-DF2 missed our pass mark (0.2 eV and 25%, with differences under 50% off and 85% right in sign). Trends between faces are barely tested. No measured case had a halogen, a precursor or a large ligand, or was on Mo or a compound.", "A random 75 early fragments were searched again, about three times as hard and from another seed. In rev-vdW-DF2 that found a state over 0.1 eV lower (3% of a mean formation energy) in 6 of them, by at most 0.8 eV. The larger ones among them had had about 50 to 65 starts on PET-MAD, where later ones have 112."], "first_starts_that_became_something_else_on_PET-MAD": {"SiH2SiH2* + H*": 4, "SiH3* + SiH2*": 4, "2 SiH2* + H*": 1, "SiH3SiH* + H*": 1}, "formation_energy_eV": {"reaction": "2 SiH4(g) → SiH3SiH2* + 1.5 H2(g)", "rev-vdW-DF2": -2.75, "r²SCAN+rVV10": -3.12, "optB88-vdW": -2.46, "RPBE": -1.85, "range": "1.27 eV, 50% of their mean size (0.66 eV without RPBE)", "signs": "agree"}, "in_rev-vdW-DF2": {"bonded": "Si to 3 Ni and 1 Si; H to 1 Ni (×2); Si to 2 Ni", "bonds_to_the_slab_Å": {"Si1–Ni(s)": [2.21, 2.26, 2.45], "Si1–Si(s)": [2.92], "H2–Ni(s)": [1.62], "Si4–Ni(s)": [2.25, 2.35], "H7–Ni(s)": [1.59]}, "own_bonds_Å": {"Si1–H2": 1.67, "Si1–H3": 1.5, "Si4–H5": 1.5, "Si4–H6": 1.5, "Si4–H7": 1.7}, "bader_charge_e": 0.4, "bader_charges_e": {"Si1": 1.4, "H2": -0.49, "H3": -0.63, "Si4": 1.86, "H5": -0.65, "H6": -0.64, "H7": -0.46}, "work_function_eV": {"clean": 4.95, "with_it": 4.89}, "d_band_centre_of_the_bonded_atoms_when_clean_eV": -1.55, "largest_move_of_a_slab_atom_Å": 0.46, "wavenumbers_cm-1": "94 148 184 273 304 311 328 468 474 544 605 689 695 923 1124 1127 1508 1536 2115 2118 2125", "poses_and_their_eV_above_it_on_the_structures_mesh": [["Si to 3 Ni and 1 Si; H to 1 Ni (×2); Si to 2 Ni", 0.0], ["Si to 2 Ni and 1 Si; H to 1 Ni (×3); Si to 2 Ni", 0.02], ["Si to 2 Ni and 1 Si; H to 1 Ni (×3); Si to 2 Ni", 0.34]], "structure_Å": "Si1 0.00 0.00 1.08; H2 1.59 -0.17 1.57; H3 -0.73 -0.87 2.05; Si4 0.34 2.82 1.83; H5 1.39 2.19 2.70; H6 -0.57 3.58 2.75; H7 1.31 4.10 1.28; Ni(s) -0.12 -0.12 -1.36; Si(s) 0.42 -2.30 -0.66; Ni(s) -0.72 1.84 0.10; Ni(s) 1.91 -0.62 0.04; Ni(s) 1.01 3.72 -0.23"}, "run_times": ["a search for a fragment's poses with the learned potential PET-MAD (79 atoms): 188 s on 16 vCPUs (AMD EPYC).", "relaxations with a learned potential, and not DFT (79 atoms): 18 s on one shared H100.", "rev-vdW-DF2 relaxation of a slab, 4 runs (72 to 79 atoms): 23 to 60 s each on 16 vCPUs (AMD EPYC).", "rev-vdW-DF2 single point on a slab, with a search for lower electronic states, 4 runs (72 to 79 atoms): 21 to 246 s each on 16 vCPUs (AMD EPYC).", "r²SCAN+rVV10 single point on a slab, with a search for lower electronic states, 2 runs (72 to 79 atoms): 89 to 191 s each on 16 vCPUs (AMD EPYC, Intel Xeon).", "optB88-vdW single point on a slab, with a search for lower electronic states, 2 runs (72 to 79 atoms): 32 to 36 s each on 16 vCPUs (AMD EPYC).", "RPBE single point on a slab, with a search for lower electronic states, 2 runs (72 to 79 atoms): 26 to 117 s each on 16 vCPUs (AMD EPYC, Intel Xeon).", "rev-vdW-DF2 force constants of an adsorbate by finite differences in the DFT code, 2 runs (79 atoms): 245 to 282 s each on 16 vCPUs (AMD EPYC)."]}